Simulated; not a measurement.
{"formula": "C7H5N5O3", "space_group": "Pnma", "property": "refractive index and optical absorption", "method": {"name": "r²SCAN+rVV10 by independent particles, moved to HSE06's gap, without excitons, local fields, phonons or spin–orbit coupling", "program": "dft", "known_error": "In our tests on three crystals of molecules or rare-gas atoms the refractive index was 6 to 9% too high, partly because their relaxed cells are denser than the measured ones."}, "notes": ["Local fields, which are strong in a molecule or a molecular ion, would lower the index most along its bonds, and can halve the birefringence, though they hardly changed a carbonate's.", "The onsets rest on HSE06's gap, which is too narrow in such crystals, and leave out excitons, which lower a real edge and so take back much of that error, or reverse it. In our two tests, that gap lay 0.3 and 0.4 eV above the measured edge of absorption."], "caution": "The crystal's structure or ground state is in some doubt; see the notes after the results.", "structure": {"cell": {"a": 11.778, "b": 5.932, "c": 11.65}, "sites": [["C", "4c", 0.0067, 0.25, 0.169], ["C", "4c", 0.1132, 0.25, 0.3138], ["C", "4c", 0.1837, 0.25, 0.773], ["C", "4c", 0.1928, 0.25, 0.8931], ["C", "4c", 0.2936, 0.25, 0.7346], ["C", "4c", 0.307, 0.25, 0.919], ["C", "4c", 0.3587, 0.25, 0.0295], ["H", "4c", 0.1081, 0.25, 0.721], ["H", "4c", 0.1252, 0.25, 0.9551], ["H", "4c", 0.183, 0.25, 0.3739], ["H", "4c", 0.2996, 0.25, 0.1015], ["H", "4c", 0.4781, 0.25, 0.4191], ["O", "4c", 0.2669, 0.25, 0.5435], ["O", "4c", 0.3702, 0.25, 0.821], ["O", "4c", 0.4405, 0.25, 0.6097], ["N", "4c", 0.0032, 0.25, 0.3475], ["N", "4c", 0.1183, 0.25, 0.2007], ["N", "4c", 0.3366, 0.25, 0.6228], ["N", "4c", 0.4336, 0.25, 0.2455], ["N", "4c", 0.4674, 0.25, 0.0416]], "relaxed_in": "r²SCAN+rVV10", "starting_structure": "a measured one from the Crystallography Open Database"}, "values": {"refractive_index_at_long_wavelengths": 2.01, "electronic_permittivity": 4.02, "refractive_index_at_589_nm": 2.35, "refractive_index_at_589_nm_by_polarisation": {"along a": 2.23, "along b": 1.5, "along c": 3.05}, "birefringence_at_long_wavelengths": 0.904, "birefringence_at_589_nm": 1.554, "abbe_number": null, "onset_of_direct_absorption_at_1_per_μm_eV": 2.45, "onset_above_band_gap_eV": 0.0, "onset_of_direct_absorption_at_10_per_μm_eV": 2.52, "direct_absorption_at_589_nm_per_μm": 0, "efficiency_of_an_ideal_solar_cell_0.5_μm_thick_by_direct_absorption_percent": 13.2}, "ground_state": {"method": "r²SCAN+rVV10", "program": "dft", "energy_above_hull_meV_per_atom": 504, "magnetic_order": "none"}, "notes_on_the_results": {"notes": ["Every transition is moved up by 0.65 eV, which makes the least direct gap 2.45 eV, as in HSE06. That is also its band gap.", "The transition across r²SCAN+rVV10's least direct gap, at Γ, is allowed: its Kane energy 2|p|²/m is 1.24 eV, as a mean over polarisations (0.00 along a, 0.00 along b and 3.7 along c).", "Some polarisation reaches 1 per μm at 2.45 eV, and at 2.82 eV all of them do, a spread of 0.37 eV. By axis, it is first reached at 2.52 eV along a, 2.82 eV along b and 2.45 eV along c.", "Up to 9 eV, the mean ε₂, smoothed by 0.1 eV, has 6 peaks, of which the lowest in energy and the most prominent are 8.4 at 2.8 eV, 4.7 at 4.4 eV, 2.1 at 7.2 eV and 1.8 at 7.9 eV.", "The mean index rises by 0.8194 from 656 to 486 nm, for an Abbe number of 1.6, which doesn't count, since the crystal absorbs at or near those wavelengths.", "Sunlight (AM1.5G) offers 6.9 mA/cm² above the band gap of 2.45 eV, of which a film 500 nm thick on a mirror, with no reflection at its front, absorbs 6.7. With only the radiative loss of a perfect absorber with that gap, a film's efficiency would be 13.2%.", "The remaining notes are on the crystal's structure and ground state.", "Its volume ends 7% smaller than in the measured structure from which it began. The calculation leaves out thermal and zero-point expansion.", "In our tests on crystals of molecules, so narrow a gap in r²SCAN+rVV10 was typically 25 to 40% narrower than HSE06's, which may itself be too narrow."]}, "run_times": {"this_property": ["HSE06 single point with band energies (80 atoms, 8 k-points, bands at 4 k-points): 45 s on 32 vCPUs (Intel Xeon).", "r²SCAN+rVV10 single point with independent-particle optics (80 atoms, 24 k-points, 12-point k-mesh for the optics, 347 bands, k·p interpolation between the k-points): 33 s on 16 vCPUs (AMD EPYC).", "r²SCAN+rVV10 single point with independent-particle optics (80 atoms, 24 k-points, 1 k-point for the optics, 104 empty bands): 81 s on 16 vCPUs (Intel Xeon).", "Together these used 54 vCPU-minutes."]}}